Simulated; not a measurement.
{"formula": "LaCeGeCl2", "space_group": "P3m1", "property": "effective masses", "method": {"name": "r²SCAN+rVV10 without spin–orbit coupling or phonons, as the bare bands' conductivity masses, averaged over each edge's carriers at 300 K", "program": "The DFT code and BoltzTraP2 26.3.1", "known_error": "We have no test on magnets or on bands as narrow as its holes', whose masses depend strongly on the functional, and whose real carriers often hop as small polarons."}, "notes": ["A carrier's mass is the harmonic mean over directions.", "The distance to the next band is the least at one k-point, among the states within 0.1 eV of the edge.", "The masses are averaged over magnetic domains.", "The moments are held in their order, which a real crystal may have lost at 300 K. Another order, even of nearly the same energy, can halve or double a heavy mass.", "Values are capped at 50 mₑ. A heavier mass is only rough, and the interpolation's noise can make it far too light.", "The remaining notes are on the crystal's structure and ground state.", "r²SCAN leaves the 4f electron of trivalent Ce at the Fermi level, which can make an insulator a metal. A partly filled 4f shell has several states in r²SCAN, and a calculation can end in one that is up to 0.1 eV per atom above the lowest.", "Beside the open 4f shell of trivalent Ce, Eu or Yb, the gap in r²SCAN+rVV10 usually opens at the 4f levels, and was 4 to 8 times too narrow in our tests on five oxides.", "r²SCAN+rVV10 can choose the wrong magnetic order, or give one to a crystal that really has none."], "caution": "Some of these results are doubtful; see the notes after them.", "values": {"electron_mass_mₑ": 0.45, "electron_masses_by_direction_mₑ": {"in the ab plane": 0.39, "along c": 0.69}, "electron_density_of_states_mass_mₑ": 1.1, "effective_density_of_conduction_states_at_300_K_per_cm3": 3e+19, "distance_to_the_next_conduction_band_of_its_spin_eV": 0.16, "hole_mass_mₑ": "over 50", "hole_masses_by_direction_mₑ": {"in the ab plane": 50, "along c": "over 50"}, "hole_density_of_states_mass_mₑ": 24, "effective_density_of_valence_states_at_300_K_per_cm3": 2.9e+21, "distance_to_the_next_valence_band_of_its_spin_eV": 0.27}, "structure": {"cell": {"a": 4.413, "c": 8.53}, "sites": [["La", "1a", 0, 0, 0], ["Ce", "1b", "1/3", "2/3", 0.3966], ["Ge", "1c", "2/3", "1/3", 0.1998], ["Cl", "1a", 0, 0, 0.5624], ["Cl", "1b", "1/3", "2/3", 0.8266]], "relaxed_in": "r²SCAN+rVV10", "starting_structure": "a calculated one from the Open Quantum Materials Database"}, "ground_state": {"method": "r²SCAN+rVV10", "program": "dft", "energy_above_hull_meV_per_atom": 0, "magnetic_order": "antiferromagnetic"}, "notes_on_the_results": {"notes": ["Holes: 49.6 mₑ in the ab plane and 600 along c, with a harmonic mean of 71. Their density-of-states mass, with all bands and valleys, is 23.7 mₑ. At the edge's own wavevector, the next band of its spin lies 0.80 eV lower. Among the states within 0.1 eV of the edge, that vertical distance falls to about 0.27 eV.", "HSE06 puts a band edge in another valley, so the masses may differ from these.", "The gap of these bands, 0.32 eV, is well under HSE06's, 0.75, so their edges may be other states than the real ones, or have other shapes.", "The conduction band may be cerium's 4f, which r²SCAN misplaces.", "The magnetic cell is twice as large as the crystal's primitive cell. That folds the bands, so the next band can be the same one, brought from another wavevector.", "The remaining notes are on the crystal's structure and ground state.", "The crystal's relaxation moved far from the starting structure."]}, "run_times": {"this_property": ["r²SCAN+rVV10 single point with band energies, 7 runs (10 atoms, 288 k-points, spin-polarised): from 3.4 min (bands at 58 k-points) to 6.2 min (bands at 320 k-points) on 16 vCPUs (AMD EPYC), summing to 35 min.", "BoltzTraP2, band interpolation and Boltzmann transport (10 atoms, 12 bands, 686 irreducible k-points): 33 s on 4 vCPUs (AMD EPYC).", "Together these used 9.4 vCPU-hours."]}}